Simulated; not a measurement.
{"title": "SiH₂Cl₂(g) → SiHCl₂* + H*, at the two atoms of one dimer (bare Si and bare Si) on Si(001)-2×1, strained by −1.5% in its plane", "sort": "dissociative adsorption", "process": "epitaxy on Si from the vapour, or its doping, pretreatment or contamination", "equation": "SiH₂Cl₂(g) → SiHCl₂* + H*", "surface": "Si(001)-2×1, strained by −1.5% in its plane: rows of dimers, eight to a cell. It is clean. The site is the two atoms of one dimer (Si and Si), which are bare. In the equation, * marks a group on the surface.", "molecules": ["dichlorosilane"], "series": [{"series": "dissociative adsorption, as the strain changes (reaction: SiH₂Cl₂(g) → SiHCl₂* + H*; crystal: Si; face: (001)-2×1; cover of the other sites: none; at the two atoms of one dimer (bare Si and bare Si))", "what_changes": "the strain", "here": "strained by −1.5% in its plane"}, {"series": "dissociative adsorption, as the reaction changes (crystal: Si; face: (001)-2×1; cover of the other sites: none; strain: strained by −1.5% in its plane; at the two atoms of one dimer (bare Si and bare Si))", "what_changes": "the reaction", "here": "SiH₂Cl₂(g) → SiHCl₂* + H*"}, {"series": "dissociative adsorption, as the crystal changes (reaction: SiH₂Cl₂(g) → SiHCl₂* + H*; face: (001)-2×1; cover of the other sites: none; site: the two atoms of one dimer; strain: strained by −1.5% in its plane)", "what_changes": "the crystal", "here": "Si, at the two atoms of one dimer (bare Si and bare Si)"}], "method": {"slab": "The slab has 7 atomic layers, and was built, before its strain, at the bulk's r²SCAN+rVV10 lattice constants. Its lowest two layers are held, as is the underside's ending of H. The top's reconstruction and cover were chosen, and weren't tested against others. For this record DFT relaxed all but the 64 held atoms of the slab's 144 (Si₁₁₂H₃₂), in a periodic cell of 15.14 by 15.14 Å at 90° (2.29 nm²) that is 27.5 Å high.", "dft": "Plane-wave PAW DFT in our DFT code, with a cutoff of 510 eV (around which the plane waves fade out), the single k-point (0.25, 0.25), Gaussian smearing of 0.02 eV and a dipole correction. Each gas is one molecule in a box, at the same cutoff. Structures were converged on r²SCAN+rVV10's own forces, to 0.03 eV/Å unless a doubt says otherwise, by our optimiser, in which a learned potential only chooses the next point. Each energy is then a single point with a search for lower electronic states, magnetic ones included. The values in HSE06-D3(BJ), rev-vdW-DF2 and RPBE are such single points on r²SCAN+rVV10's structures, and not those methods' own minima or saddles. RPBE has no dispersion term, so can put a state that dispersion binds, as it does a large adsorbed molecule, far too high.", "search": "Paths were searched with the potential PET-MAD (PET-MAD-S 1.6, learned from r²SCAN without spin), with D3(BJ) added. From 2 choices of reacting atoms it relaxed 209 poses with the bonds half made, tried to climb from 28 of them to saddles, and drove the bonds from 20 other starts, and found 16 paths, repeats included. Some of those tries were on this slab with its other bare atoms of group IV capped by H, since the potential can let them catch the fragments. A saddle from there was only a first guess on the bare slab. 2 of the lowest paths were then tried in DFT. The record gives one that runs downhill from the gas if there is one, and otherwise the lowest, preferring those without side reactions. Each saddle has a negative curvature in DFT, and was followed down on both sides. A lower path, or another reaction altogether, may exist. Any barrier between the gas and the path's start wasn't searched for in DFT.", "zero_point_terms": "They are harmonic, from the vibrations of 11 atoms at and around the reacting bonds, with all the others held. Each is for r²SCAN+rVV10's own states, and needn't suit a method whose value is between others.", "warnings": "The optimiser's points go through the program's interface for dynamics, which can warn of a trajectory's energy whenever the search jumps to an unrelated structure. A real change of electronic state at a given structure shows against its single point, and is then listed as a doubt."}, "known_errors": ["This sort of step missed our check against measurements. Against 3 measured activation energies of hydrides' and HCl's sticking on Si(001) and Ge(001), with zero-point terms added and the lowest of our mechanisms for each, r²SCAN+rVV10 was off by 0.33 eV on average (98% of their mean size), and too low in each. On the same structures the error was 0.26 eV (77%) in HSE06-D3(BJ), 0.21 eV (62%) in rev-vdW-DF2, 0.19 eV (57%) in RPBE. An apparent activation energy of sticking is only a rough measure of the saddle's energy from the gas.", "In 94 random steps of this kind, a second search with two to four times the tries found a path more than 0.1 eV lower, or one with no barrier, in 6, where barriers averaged 1.0 eV. Six slower ones hadn't ended, and neither search can find a mechanism that wasn't among its routes.", "On our structures, mostly of non-metals, VASP's single points repeated 133 of r²SCAN+rVV10's barriers to 0.008 eV on average (1% of their mean size), and 159 reaction energies to 0.012 eV (1%). A finer k-mesh moved such values by under 0.01 eV on average (under 1%), and by 0.17 eV at most.", "Energies are electronic ones, extrapolated to no smearing, with no zero-point, thermal or entropy terms and no spin–orbit coupling. They hold for this slab and coverage, and the slab's size wasn't varied for this case."], "doubts": ["Some of these results are doubtful; see the notes after them."], "reacting_bonds": {"site_and_mechanism": "SiHCl₂ goes to a surface Si atom and H to the other", "bonds_to_form": ["Si145–Si12", "H148–Si11"], "bonds_to_break": ["Si145–H148"]}, "outcome": "One saddle was found on the path.", "values": [{"quantity": "barrier", "definition": "The energy of the saddle less that of the adsorbed complex. The path itself starts 0.05 eV above the latter, and no barrier between those two was calculated.", "eV": {"r²SCAN+rVV10": 0.23, "HSE06-D3(BJ)": 0.27, "rev-vdW-DF2": 0.32, "RPBE": 0.21}, "agreement": "The slab's 3 methods with dispersion span 0.09 eV, or 39% of r²SCAN+rVV10's value.", "zero_point_term_to_add_eV": {"r²SCAN+rVV10": -0.02}}, {"quantity": "saddle's energy from the gas", "definition": "The energy of the saddle less that of the reactants apart. It's negative where the saddle lies below the gas's level.", "eV": {"r²SCAN+rVV10": -0.23, "HSE06-D3(BJ)": -0.36, "rev-vdW-DF2": -0.14, "RPBE": 0.4}, "agreement": "The slab's 3 methods with dispersion agree on the sign, and span 0.22 eV, or 96% of r²SCAN+rVV10's value. RPBE, without dispersion, has the opposite sign to r²SCAN+rVV10.", "zero_point_term_to_add_eV": {"r²SCAN+rVV10": -0.01}}, {"quantity": "reverse barrier", "definition": "The energy of the saddle less that of the path's end.", "eV": {"r²SCAN+rVV10": 2.13, "HSE06-D3(BJ)": 2.13, "rev-vdW-DF2": 2.01, "RPBE": 2.0}, "agreement": "The slab's 3 methods with dispersion span 0.12 eV, or 6% of r²SCAN+rVV10's value.", "zero_point_term_to_add_eV": {"r²SCAN+rVV10": -0.03}}, {"quantity": "largest rise", "definition": "Each method's own largest rise from one state to a later one, between the reactants and the products, among the states that it calculated. In r²SCAN+rVV10 it's from the adsorbed complex to the saddle.", "eV": {"r²SCAN+rVV10": 0.23, "HSE06-D3(BJ)": 0.27, "rev-vdW-DF2": 0.32, "RPBE": 0.4}, "agreement": "The slab's 3 methods with dispersion span 0.09 eV, or 39% of r²SCAN+rVV10's value.", "zero_point_term_to_add_eV": {"r²SCAN+rVV10": -0.02}}, {"quantity": "adsorption energy", "definition": "The energy of the adsorbed complex less that of the reactants apart. It's negative where the gas binds, before it reacts. Only places near the reacting sites were searched.", "eV": {"r²SCAN+rVV10": -0.46, "HSE06-D3(BJ)": -0.64, "rev-vdW-DF2": -0.46, "RPBE": 0.18}, "agreement": "The slab's 3 methods with dispersion agree on the sign, and span 0.18 eV, or 39% of r²SCAN+rVV10's value. RPBE, without dispersion, has the opposite sign to r²SCAN+rVV10.", "zero_point_term_to_add_eV": {"r²SCAN+rVV10": 0.01}}, {"quantity": "reaction energy", "definition": "The energy of the path's end less that of the reactants apart. It's negative where the step releases energy. The product is the minimum in which this path ends, and may not be the lowest.", "eV": {"r²SCAN+rVV10": -2.36, "HSE06-D3(BJ)": -2.49, "rev-vdW-DF2": -2.16, "RPBE": -1.6}, "agreement": "The slab's 3 methods with dispersion agree on the sign, and span 0.33 eV, or 14% of r²SCAN+rVV10's value. RPBE, without dispersion, has the same sign as r²SCAN+rVV10.", "zero_point_term_to_add_eV": {"r²SCAN+rVV10": 0.02}}, {"quantity": "reaction energy to the lowest product found", "definition": "The same equation's energy, to the lowest product of a separate search over sites and conformers, which a learned potential proposed and DFT relaxed. No path to that product was calculated. This case's series take this value. Its route or site, before it relaxed: SiHCl₂ goes to a surface Si atom and H to the other. In it Si11 is bonded to H148, Si23, Si27 and Si12; Si12 is bonded to Si145, Si24, Si28 and Si11; Si145 is bonded to H149, Cl146, Cl147 and Si12; H148 is bonded to Si11. It's the lower of the two in r²SCAN+rVV10, but in RPBE the product of the plain reaction energy lies lower.", "eV": {"r²SCAN+rVV10": -2.45, "HSE06-D3(BJ)": -2.6, "rev-vdW-DF2": -2.25, "RPBE": -1.55}, "agreement": "The slab's 3 methods with dispersion agree on the sign, and span 0.35 eV, or 14% of r²SCAN+rVV10's value. RPBE, without dispersion, has the same sign as r²SCAN+rVV10."}], "rate_constants": {"about": "log₁₀ of rates in s⁻¹ over one saddle at one site, by harmonic transition-state theory. Each takes its method's energies, and r²SCAN+rVV10's quantum vibrations of the atoms that the zero-point terms cover, with those under 50 cm⁻¹ raised to that. The spread is that of the methods with dispersion. It isn't the whole error, since tunnelling, other paths, anharmonic motion and the other atoms' entropy are left out. None is given where a barrier is too low for the theory, or from a molecule that the method binds by under 3kT. They haven't been checked against measurements, and aren't rates of growth or etching.", "tables": [{"of": "From the gas over the saddle. It's for a free site and an ideal gas at 1 Torr, and holds while adsorbed molecules mostly desorb again. None is given where they would mostly fill the site.", "rates": [{"celsius": 400, "log10_per_second": {"r²SCAN+rVV10": 2.4, "HSE06-D3(BJ)": 3.5, "rev-vdW-DF2": 1.8, "RPBE": -2.2}, "spread_in_decades": 1.7}, {"celsius": 600, "log10_per_second": {"r²SCAN+rVV10": 2.2, "HSE06-D3(BJ)": 3.0, "rev-vdW-DF2": 1.7, "RPBE": -1.4}, "spread_in_decades": 1.3}, {"celsius": 800, "log10_per_second": {"r²SCAN+rVV10": 2.1, "HSE06-D3(BJ)": 2.8, "rev-vdW-DF2": 1.7, "RPBE": -0.8}, "spread_in_decades": 1.1}, {"celsius": 1000, "log10_per_second": {"r²SCAN+rVV10": 2.1, "HSE06-D3(BJ)": 2.6, "rev-vdW-DF2": 1.8, "RPBE": -0.4}, "spread_in_decades": 0.8}]}, {"of": "From the adsorbed complex over the saddle. The molecule can desorb instead, so this doesn't rank gases by how readily they react.", "rates": [{"celsius": 400, "log10_per_second": {"r²SCAN+rVV10": 10.1, "HSE06-D3(BJ)": 9.8, "rev-vdW-DF2": 9.5, "RPBE": null}, "spread_in_decades": 0.6}, {"celsius": 600, "log10_per_second": {"r²SCAN+rVV10": 10.5, "HSE06-D3(BJ)": 10.3, "rev-vdW-DF2": 10.0, "RPBE": null}, "spread_in_decades": 0.5}, {"celsius": 800, "log10_per_second": {"r²SCAN+rVV10": 10.7, "HSE06-D3(BJ)": 10.5, "rev-vdW-DF2": 10.3, "RPBE": null}, "spread_in_decades": 0.4}, {"celsius": 1000, "log10_per_second": {"r²SCAN+rVV10": 10.9, "HSE06-D3(BJ)": 10.7, "rev-vdW-DF2": 10.5, "RPBE": null}, "spread_in_decades": 0.4}]}, {"of": "Backwards from the path's end over the saddle.", "rates": [{"celsius": 400, "log10_per_second": {"r²SCAN+rVV10": -2.9, "HSE06-D3(BJ)": -2.9, "rev-vdW-DF2": -2.0, "RPBE": -1.9}, "spread_in_decades": 0.9}, {"celsius": 600, "log10_per_second": {"r²SCAN+rVV10": 0.7, "HSE06-D3(BJ)": 0.7, "rev-vdW-DF2": 1.4, "RPBE": 1.5}, "spread_in_decades": 0.7}, {"celsius": 800, "log10_per_second": {"r²SCAN+rVV10": 3.0, "HSE06-D3(BJ)": 3.0, "rev-vdW-DF2": 3.5, "RPBE": 3.6}, "spread_in_decades": 0.5}, {"celsius": 1000, "log10_per_second": {"r²SCAN+rVV10": 4.6, "HSE06-D3(BJ)": 4.6, "rev-vdW-DF2": 5.0, "RPBE": 5.1}, "spread_in_decades": 0.4}]}]}, "notes": ["HSE06-D3(BJ)'s values are less sure, since the program warned of the surface before the step, the saddle, the path's end and the adsorbed complex (dispersion reference change)."], "states": {"about": "All of these are r²SCAN+rVV10's, unless a key names another method. An atom's number is its place in the cell, and a bonded neighbour is any atom within about 1.3 times the sum of the covalent radii, which at a saddle can be a mere contact. Energies count from the surface before the step, with any arriving gas far away. An imaginary wavenumber is from DFT's curvature along a direction that the optimiser's model gave, so its size is a lower limit. Stiff vibrations are the harmonic ones above 1300 cm⁻¹, of the atoms around the reacting bonds alone. Bader's charges are left out where their basins were doubtful, and on a slab with covalent bonds between like atoms, where their signs can mislead. Löwdin's are on another scale, and are too positive by the electrons that their orbitals miss, as their mean shows. A slab's gap and edges are those of the whole thin slab at its k-points, surface states and underside included, so they aren't the material's own. Those points omit Γ, so they can overstate even the slab's gap, and serve only to compare states. Where a molecule has no bound empty level, its LUMO is a state of its box. The dipole is the whole cell's, and is positive where its positive end is on top.", "in_order": [{"state": "the surface before the step", "is": "a minimum", "bonded_neighbours_Å": {"Si11": "Si27 2.32, Si23 2.32, Si12 2.34", "Si12": "Si11 2.34, Si24 2.38, Si28 2.38"}, "loewdin_charges_e": {"Si11": 0.25, "Si12": -0.12, "mean of all atoms": 0.04}, "gap_eV": {"r²SCAN+rVV10": 0.74, "HSE06-D3(BJ)": 1.13}, "band_edges_from_the_vacuum_eV": {"r²SCAN+rVV10": {"highest_filled": -5.41, "lowest_empty": -4.67}, "HSE06-D3(BJ)": {"highest_filled": -5.58, "lowest_empty": -4.45}}, "dipole_e_Å": -0.3}, {"state": "the arriving gas", "is": "a molecule of SiH₂Cl₂", "lengths_Å": {"Si145–H148": 1.47}, "stiff_vibrations_per_cm": [2268, 2280], "bonded_neighbours_Å": {"Si145": "H148 1.47, H149 1.47, Cl146 2.04, Cl147 2.04", "H148": "Si145 1.47"}, "loewdin_charges_e": {"Si145": 0.97, "H148": -0.08, "mean of all atoms": 0.07}, "homo_lumo_gap_eV": {"r²SCAN+rVV10": 7.38, "HSE06-D3(BJ)": 8.03}}, {"state": "the adsorbed complex", "is": "a minimum off the path, the lowest that was found with the gas whole, which may lie at another site", "energy_eV": -0.46, "lengths_Å": {"Si145–H148": 1.47, "Cl146–Si11": 2.78, "Si145–Si10": 3.83}, "stiff_vibrations_per_cm": [2264, 2297], "bonded_neighbours_Å": {"Si10": "Si9 2.35, Si22 2.37, Si26 2.38", "Si11": "Si27 2.32, Si23 2.33, Si12 2.38", "Si145": "H149 1.47, H148 1.47, Cl147 2.03, Cl146 2.09", "Cl146": "Si145 2.09", "H148": "Si145 1.47"}, "loewdin_charges_e": {"Si10": -0.17, "Si11": 0.26, "Si145": 0.93, "Cl146": -0.16, "H148": -0.09, "mean of all atoms": 0.04}, "gap_eV": {"r²SCAN+rVV10": 0.75, "HSE06-D3(BJ)": 1.14}, "dipole_e_Å": -0.12}, {"state": "the path's start", "is": "a minimum", "energy_eV": -0.41, "lengths_Å": {"Si145–Si12": 3.76, "H148–Si11": 1.84, "Si145–H148": 1.54}}, {"state": "the saddle", "is": "a saddle", "energy_eV": -0.23, "lengths_Å": {"Si145–Si12": 2.82, "H148–Si11": 1.65, "Si145–H148": 1.63}, "angles_deg": {"H148–Si145–Si12": 82, "Si145–H148–Si11": 116}, "imaginary_wavenumber_per_cm": 80, "stiff_vibrations_per_cm": [1599, 2260], "bonded_neighbours_Å": {"Si11": "H148 1.65, Si27 2.34, Si23 2.34, Si12 2.38, Si145 2.78", "Si12": "Si24 2.36, Si28 2.36, Si11 2.38, Si145 2.82", "Si145": "H149 1.47, H148 1.63, Cl147 2.04, Cl146 2.08, Si11 2.78, Si12 2.82", "H148": "Si145 1.63, Si11 1.65"}, "loewdin_charges_e": {"Si11": 0.23, "Si12": -0.17, "Si145": 0.94, "H148": -0.06, "mean of all atoms": 0.04}, "gap_eV": {"r²SCAN+rVV10": 0.79, "HSE06-D3(BJ)": 1.17}, "dipole_e_Å": -0.33}, {"state": "the path's end", "is": "a minimum", "energy_eV": -2.36, "lengths_Å": {"Si145–Si12": 2.32, "H148–Si11": 1.49, "Si145–H148": 4.04}, "stiff_vibrations_per_cm": [2167, 2197], "bonded_neighbours_Å": {"Si11": "H148 1.49, Si23 2.35, Si27 2.35, Si12 2.40", "Si12": "Si145 2.32, Si24 2.34, Si28 2.34, Si11 2.40", "Si145": "H149 1.48, Cl146 2.05, Cl147 2.05, Si12 2.32", "H148": "Si11 1.49"}, "loewdin_charges_e": {"Si11": 0.17, "Si12": 0.0, "Si145": 0.81, "H148": -0.03, "mean of all atoms": 0.04}, "gap_eV": {"r²SCAN+rVV10": 0.8, "HSE06-D3(BJ)": 1.19}, "dipole_e_Å": -0.4}]}, "structures": {"about": "Positions in Å of the reacting groups and the atoms that hold them, with the vacuum along +z. The slab is periodic in its plane, so two bonded atoms may be printed a cell apart. The minima and saddles are r²SCAN+rVV10's.", "the path's start": "Si11 8.50 7.57 14.73; Si12 10.78 7.58 15.41; Si23 7.68 5.56 13.88; Si24 11.25 5.80 13.90; Si27 7.69 9.57 13.84; Si28 11.25 9.35 13.88; Si145 7.89 8.03 17.77; Cl146 6.12 8.70 18.50; Cl147 8.48 6.32 18.68; H148 7.57 7.65 16.32; H149 8.93 9.07 17.83", "the saddle": "Si11 8.43 7.57 14.77; Si12 10.76 7.58 15.28; Si23 7.68 5.55 13.87; Si24 11.26 5.75 13.88; Si27 7.68 9.59 13.86; Si28 11.26 9.39 13.86; Si145 9.00 7.82 17.48; Cl146 7.40 8.19 18.74; Cl147 9.75 6.06 18.18; H148 7.88 7.58 16.32; H149 9.75 9.08 17.58", "the path's end": "Si11 8.20 7.57 15.08; Si12 10.60 7.57 15.05; Si23 7.68 5.62 13.89; Si24 11.26 5.70 13.81; Si27 7.68 9.53 13.89; Si28 11.26 9.45 13.81; Si145 11.72 7.57 17.08; Cl146 11.22 9.25 18.16; Cl147 11.22 5.88 18.14; H148 7.72 7.57 16.50; H149 13.19 7.57 16.93"}, "notes_on_the_results": {"doubts": ["The program warned of the lowest product in HSE06-D3(BJ) (dispersion reference change)."]}, "run_times": ["relaxations with the learned potential PET-MAD and D3(BJ) (144 atoms): 43 s on 8 vCPUs (AMD EPYC).", "r²SCAN+rVV10 relaxation in our DFT code, with the learned potential PET-MAD choosing the steps, 8 runs (144 to 149 atoms): 55 to 178 s each on 16 vCPUs (AMD EPYC, Intel Xeon).", "r²SCAN+rVV10 single point in our DFT code, with a search for lower electronic states, 11 runs (144 to 149 atoms): 152 to 362 s each on 16 vCPUs (AMD EPYC, Intel Xeon).", "search for the step's paths with the learned potential PET-MAD and D3(BJ), 2 runs (149 to 163 atoms): 3,680 to 4,201 s each on 16 vCPUs (AMD EPYC).", "r²SCAN+rVV10 relaxation of a molecule in our DFT code, with the learned potential PET-MAD choosing the steps (5 atoms): 17 s on 8 vCPUs (AMD EPYC).", "r²SCAN+rVV10 single point of a molecule in our DFT code, with a search for lower electronic states (5 atoms): 21 s on 8 vCPUs (AMD EPYC).", "r²SCAN+rVV10 search for saddles and their ends in our DFT code, with the learned potential PET-MAD choosing the steps (149 atoms): 1,162 s on 16 vCPUs (AMD EPYC).", "search for the lowest product with the learned potential PET-MAD and D3(BJ) (149 atoms): 322 s on 16 vCPUs (AMD EPYC).", "rev-vdW-DF2 single point in our DFT code, with a search for lower electronic states, 2 runs (144 to 149 atoms): 60 to 114 s each on 16 vCPUs (AMD EPYC, Intel Xeon).", "RPBE single point in our DFT code, with a search for lower electronic states, 2 runs (144 to 149 atoms): 53 to 58 s each on 16 vCPUs (AMD EPYC).", "HSE06-D3(BJ) single point in our DFT code, with a search for lower electronic states (149 atoms): 25 s on one H100.", "rev-vdW-DF2 single point of a molecule in our DFT code, with a search for lower electronic states (5 atoms): 11 s on 8 vCPUs (AMD EPYC).", "RPBE single point of a molecule in our DFT code, with a search for lower electronic states (5 atoms): 7 s on 8 vCPUs (AMD EPYC).", "HSE06-D3(BJ) single point of a molecule in our DFT code, with a search for lower electronic states (5 atoms): 16 s on 8 vCPUs (AMD EPYC).", "HSE06-D3(BJ) single point in our DFT code, with a search for lower electronic states (144 atoms): 17 s on one H200.", "rev-vdW-DF2 single points on 3 structures in our DFT code, with a search for lower electronic states (149 atoms): 246 s on 16 vCPUs (AMD EPYC).", "RPBE single points on 3 structures in our DFT code, with a search for lower electronic states (149 atoms): 219 s on 16 vCPUs (Intel Xeon).", "HSE06-D3(BJ) single points on 3 structures in our DFT code, with a search for lower electronic states (149 atoms): 61 s on one H200.", "r²SCAN+rVV10 force constants by finite differences in our DFT code, 4 runs (144 to 149 atoms): 629 to 1,070 s each on 16 vCPUs (AMD EPYC, Intel Xeon).", "r²SCAN+rVV10 force constants by finite differences in our DFT code (5 atoms): 58 s on 8 vCPUs (AMD EPYC)."]}